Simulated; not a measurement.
{"film": "amorphous SnO₂", "defect": "an oxygen vacancy", "series": "Oxygen vacancies in amorphous SnO₂, from site to site", "method": "Plane-wave PAW DFT in our DFT code, at the one k-point (¼, ¼, ¼) and at the film's own fixed lattice. r²SCAN found the structures, with the middle of a smooth cutoff at 330 eV in the searches and then at 540 eV. HSE06, DD-PBE0 and HISS are single points at those structures, at 510 eV. DD-PBE0 has 1/ε∞ = 0.259 of exact exchange, by the film's calculated ε∞, and HISS is a double range-separated hybrid. An even number of electrons was relaxed without spin, and then tested for a lower magnetic state in r²SCAN, but in the hybrids only at saddles with a narrow gap. \"HSE06, relaxed\" is no single point, but has each structure converged again in HSE06. At each charge DFT relaxed starting structures about the site, and for a full shell that stayed there a learned potential proposed more. The lowest form at the site was taken, which needn't be the lowest in the cell. Where hops were searched, it then settled, step by step, into any lower minimum that it reaches with its electrons kept, either over less than 0.2 eV or, if that minimum is no hop away, by a way no higher than its lowest hop. Values are for the settled form unless they say otherwise. A vacancy lies at that O site of the perfect film which is left over when all O are matched to those by the least movement, so it can move while trapped electrons stay on some of the same metals. An ionised one often settles at another site, and its main level then includes that move. Annealing, which wasn't done, would let an ionised one find lower sites and the glass close up further about it, and so raise its levels. Where no other start held two electrons, some moved metals or an O by 1 to 3 Å to make room for them, and how fast such a form arises is unknown. A formation energy has the Fermi level at the conduction edge, counts O from ½O₂ and H from ½H₂ at rest, and has Kumagai and Oba's correction for a charge's images. A level (q/q′) is the Fermi level at which those charges tie. Levels are counted from the same method's conduction edge in the perfect cell, with its atoms at rest, so a negative one is in the gap and a positive one in the band. That edge is at Γ, from a 2×2×2 mesh. Electrons that spread over more than a quarter of the atoms are the band's, and give no value. Atoms' shares and charges, lengths and harmonic wavenumbers are r²SCAN's. A free energy adds the ideal gas and three modes for each atom that comes or goes, and no other change in the film's vibrations or edges. To see whether the glass itself had relaxed, each full shell's form was undone, with any missing O put back in the best of up to 25 holes. A form one hop away wasn't, and may include such a gain. It's the end of one of the lowest few hops, and others may end lower. A metal counts as bonded to O and to H within 2.6 and 2.35 Å for Sn. A bond to O is broken or made if it passes that by 0.15 Å on both sides. Coordinates are in Å from the O, the vacant site, the H or the middle of two H.", "film's_making": "The film is modelled by 6 cubic and periodic cells of 156 atoms, with no surface and no hydrogen of their own. They're fully oxidised (Sn at +4), so no cation dopes them, and they have no carriers. A learned potential cooled each from a melt, at 30 K/ps from 1,900 to 700 K, at no pressure. r²SCAN relaxed the cells to zero pressure, though a cube keeps a shear stress, mostly of 1 to 2 GPa, and aged them: it put a vacancy (neutral, and +2) or a proton at each O, or a hydride beside each metal atom, relaxed, undid that and relaxed again, and kept forms that were over 0.04 eV lower with no O–O or metal–metal bond. A wider search can still find lower ones. A sputtered or ALD film isn't made so, and its structure may differ.", "known_errors": "A random sample of defects was repeated, across some tens of amorphous oxides of In or Sn with various other cations. At the same structures, 34 r²SCAN levels differed in VASP by 0.03 eV, and 70 formation energies by 0.05 (root mean squares; 2 and 4% of the gap). From each method's conduction edge, 136 levels lay on average 0.53 eV higher in r²SCAN than in the RPA with G₀W₀'s edge, and 0.38 higher in HSE06 (20 and 14% of G₀W₀'s gap). DD-PBE0's and HISS's differed from the RPA's by 2 and 4% of it (root mean squares), though their gaps are 19 and 23% wider. None of those was a one-electron level, or that of a hydroxyl's own search. The following tests are of the same methods in amorphous In–Ga–Zn oxides, and not in this film. At 34 sites r²SCAN's search was repeated with twice the effort and another seed. Of their 60 forms, 49 kept their energy within 0.05 eV. Seven came out lower, by up to 0.4 eV (about 30% of r²SCAN's gap), and four higher, by up to 0.75. Forms in five compositions were relaxed again in cells eight times as large, in r²SCAN at the lower cutoff and with no new search. Some bare vacancies then gave their electrons to the band, and fell by 0.4 to 1.5 eV (30% of r²SCAN's gap or more), so the small cell can hold forms that a film wouldn't. They were all three neutral ones whose filled level lay within 0.3 eV of the conduction edge, three of 13 from there to 0.7, and seven of nine at +1 within 0.6, but none of 13 deeper forms. With electrons kept at the defect, 39 levels moved by 0.05 eV (root mean square; 4% of that gap), and 81 formation energies by 0.06, but 20 others, in which more than five atoms move over 0.5 Å, by 0.18 (15%). Where the ionised vacancy barely stays at its site, how far it settles depends on the search. ", "lab_check": "Nothing that this method gives for defects in this film has been checked against measurements. Against six measured amorphous oxides with Sn or Mg, HSE06's gaps were on average 31% too narrow, and HISS's and DD-PBE0's 12 and 15% off (root mean squares). What follows is of the same method in oxides of In, Ga and Zn alone. We found no measured thermodynamic level or formation energy of this defect in an amorphous film, so those and their trends with composition are unchecked. In crystalline ZnO, each method makes the vacancy deep, with no stable +1 charge, as is observed. Its filled level's depth there was 32% (1.0 eV) less than its absorption peak's energy in HSE06, which misses our bar of 0.8 eV, and 9 to 11% less in DD-PBE0 and HISS. With no bar set, 53 neutral vacancies' filled levels in amorphous InGaZnO₄ were compared with the mean optical depths of states in two sorts of transistor, which were put down to vacancies only by comparison with DFT. On average HSE06's were 17 and 31% too shallow, DD-PBE0's 36 and 13% too deep, and HISS's within 15%. HSE06's gap of amorphous InGaZnO₄ is 21% under measured ones, and DD-PBE0's and HISS's are 8 to 9% over.", "cell": {"atoms": "Sn52 O104", "side_Å": 12.71, "film's_density_g/cm³": 6.41}, "site": "cell 3, site 63 (Sn3), an O that was chosen at random, apart from its cell's others", "that_O_in_the_perfect_film": {"its_metals_(and_how_many_O_each_has)": "Sn at 2.00 Å (6 O), Sn at 2.05 Å (6 O), Sn at 2.22 Å (6 O)", "Bader_charge_e": -1.32, "electron's_potential_energy_over_the_mean_at_O_eV": 0.42, "atoms_within_3.5_Å_xyz": "O 0.00 0.00 0.00; Sn 0.03 0.69 1.88; Sn -1.36 0.60 -1.42; Sn 1.63 -0.77 -1.30; O 0.31 0.16 -2.58; O 1.62 -2.02 0.36; O -1.81 -1.47 -1.44; O -0.48 2.45 -1.34; O 2.31 1.16 -1.25; O 0.20 -1.17 2.64; O -1.89 0.29 2.28; O 2.14 0.84 1.90; O -2.54 1.57 -0.06; O -0.20 2.65 1.51; O 0.51 -2.51 -1.98; O -1.10 -3.02 1.03; Sn -1.85 -1.73 2.32"}, "cell's_gap_eV": {"r²SCAN": 1.1, "HSE06": 2.09, "DD-PBE0": 2.88, "HISS": 3.09, "HSE06, relaxed": 2.17}, "calculated_static_permittivity_in_the_correction": 13.4, "charges": [{"charge": "+2", "starting_structures": "25", "has_settled_at_another_O_site": {"its_metals_(and_how_many_O_each_has)": "Sn at 2.09 Å (6 O), Sn at 2.13 Å (6 O), Sn at 2.20 Å (6 O)", "Bader_charge_e": -1.26, "electron's_potential_energy_over_the_mean_at_O_eV": 0.23}, "from_the_chosen_site_Å": 4.88, "film's_change": {"furthest_move": "O by 2.37 Å", "move_over_0.5_Å": "6 O and 3 Sn", "bonds_broken": "4 Sn–O", "bonds_made": "6 Sn–O"}, "atoms_within_3.5_Å_xyz": "O -0.91 -0.73 0.88; Sn -1.01 -1.58 -1.08; O 0.18 -0.05 -2.31; O 1.82 1.38 0.48; Sn -1.16 1.21 1.78; Sn 1.71 1.05 -1.56; O 0.99 -2.20 -1.00; O -2.39 1.46 0.25; O 0.47 2.63 -1.28; O 0.10 0.17 3.08; O -2.44 -0.39 -1.92; Sn -0.31 -1.79 2.61; O 1.31 -2.48 1.70; Sn 2.69 -1.87 0.25; O 3.07 -0.37 -1.12", "formation_energy_eV": {"r²SCAN": 1.07, "HSE06": 1.25, "DD-PBE0": 1.97, "HISS": 2.56, "HSE06, relaxed": 1.31}, "of_which_the_images'_correction_in_r²SCAN_eV": 0.4, "a_lower_form_one_hop_away": {"hop": "the vacancy moves", "barrier_in_r²SCAN_eV": 1.35, "formation_energy_eV": {"r²SCAN": 1.01, "HSE06": 1.11, "DD-PBE0": 1.82, "HISS": 2.23, "HSE06, relaxed": 1.17}}, "formation_energy_at_the_chosen_site,_before_it_settles_eV": {"r²SCAN": 1.34, "HSE06": 1.52, "DD-PBE0": 2.24, "HISS": 2.87, "HSE06, relaxed": 1.59}}, {"charge": "+1", "starting_structures": "5, of which 5 gave electrons to the conduction band", "no_form": "r²SCAN found none here, and the hybrids weren't tried."}, {"charge": "0", "starting_structures": "34, of which 14 gave electrons to the conduction band", "trapped_electrons": {"of_the_highest_filled_level": "Sn with 5 O has 24% (and gains 0.82 e), Sn with 6 O has 10% (and gains 0.35 e)", "closest_of_those_metals": "Sn–Sn at 2.99 Å, against 3.58 in the perfect film"}, "film's_change": {"furthest_move": "O by 1.14 Å", "move_over_0.5_Å": "2 O and 1 Sn", "bonds_broken": "1 Sn–O", "bonds_made": "2 Sn–O"}, "atoms_within_3.5_Å_xyz": "Sn -0.07 0.70 1.56; Sn -1.46 0.50 -1.08; O 1.35 -1.66 0.37; O 0.28 0.02 -2.19; Sn 1.95 -0.89 -1.42; O -0.46 2.36 -1.18; O 2.31 1.12 -1.19; O -1.52 -2.02 -1.32; O 0.32 -0.97 2.76; O 2.11 0.85 1.87; O -2.01 0.02 2.21; O -2.53 1.81 0.14; O -0.24 2.77 1.61; Sn 0.11 -3.26 -0.35; O -3.26 -0.52 -0.12; O -1.18 -2.89 1.15; Sn 1.02 2.00 -2.58; O 0.84 -2.63 -2.09", "trapped_electrons'_Kohn–Sham_level_eV": {"r²SCAN": -0.33, "HSE06": -0.84, "DD-PBE0": -1.56, "HISS": -1.39, "HSE06, relaxed": -1.08}, "formation_energy_eV": {"r²SCAN": 3.2, "HSE06": 3.07, "DD-PBE0": 3.11, "HISS": 3.65, "HSE06, relaxed": 3.04}}], "level_(+2/0)_from_the_conduction_edge_eV": {"r²SCAN": 1.06, "HSE06": 0.91, "DD-PBE0": 0.57, "HISS": 0.54, "HSE06, relaxed": 0.87}, "that_level_with_the_lower_forms_one_hop_away_eV": {"r²SCAN": 1.09, "HSE06": 0.98, "DD-PBE0": 0.64, "HISS": 0.71, "HSE06, relaxed": 0.94}, "stable_charge_at_the_conduction_edge,_before_any_hop": {"r²SCAN": "+2", "HSE06": "+2", "DD-PBE0": "+2", "HISS": "+2", "HSE06, relaxed": "+2"}, "those_methods_agree_on_it": true, "levels_with_every_charge_at_the_chosen_site_eV": {"(+2/0)": {"r²SCAN": 0.93, "HSE06": 0.77, "DD-PBE0": 0.43, "HISS": 0.39, "HSE06, relaxed": 0.73}}, "notes": ["At charge +2, the film doesn't go back once the defect is undone, but in r²SCAN stays 0.09 eV over where it began.", "At charge 0, r²SCAN's search found a way under 0.2 eV high on which it gives electrons to the conduction band.", "At charge 0, the film doesn't go back once the defect is undone, but in r²SCAN stays 0.40 eV over where it began."], "note_on_the_runs": "A run of rough relaxations has up to four, with the time of all and the steps of the longest.", "run_times": ["rough r²SCAN relaxations of a search, in our DFT code, 46 runs (155 to 156 atoms): 52 to 1,887 s each on 4 vCPUs (AMD EPYC, AMD EPYC 9755, Intel Xeon).", "relaxations with a learned potential, and not DFT, 2 runs (155 atoms): 3 to 6 s each on one shared H100.", "r²SCAN relaxation and single point, in our DFT code, 6 runs (155 to 156 atoms): 175 to 259 s each on 8 vCPUs (AMD EPYC, AMD EPYC 9755, Intel Xeon).", "single points in HSE06, DD-PBE0, HISS, with the search for lower states, in our DFT code, 4 runs (155 to 156 atoms): 34 to 45 s each on one H100.", "HSE06 relaxation and single point, in our DFT code, 4 runs (155 to 156 atoms): 18 to 22 s each on one H100.", "the molecule O₂ in each method, in our DFT code (2 atoms): 82 s on one H200.", "r²SCAN force constants by finite differences, in our DFT code (156 atoms): 217 s on 8 vCPUs (AMD EPYC 9755).", "single points in r²SCAN, HSE06, DD-PBE0, HISS, with the search for lower states, in our DFT code (156 atoms): 111 s on one H100.", "single points in HSE06, with the search for lower states, in our DFT code (156 atoms): 38 s on one H100."]}